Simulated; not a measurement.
{"formula": "K2NaNiF6", "space_group": "I4/mmm", "property": "refractive index and optical absorption", "method": {"name": "r²SCAN+U by independent particles, moved to HSE06's gap, without excitons, local fields, phonons or spin–orbit coupling", "program": "dft", "known_error": "We have no test on magnets, and in our tests on 54 other crystals with direct gaps over 1.2 eV, it missed the refractive index measured below the gap by 3% on average."}, "notes": ["Those differ slightly, which adds to the error of any difference between the runs, and can by itself fail a check.", "The onsets share the error of HSE06's gap. In our tests on 44 magnetic insulators of 3d metals, HSE06 missed the measured gap, mostly an edge of absorption, by 0.7 eV on average, and was usually too wide.", "Coordinates of k are in the reciprocal axes of the conventional cell.", "The remaining notes are on the crystal's structure and ground state.", "In our tests on five chlorides and bromides, the gap in r²SCAN with a U was up to 1.5 eV too narrow. We have tested no fluoride, whose gap may be several eV too narrow.", "r²SCAN+U can choose the wrong magnetic order, or give one to a crystal that really has none.", "With a U, an order of the d orbitals can distort a crystal far more than it really does."], "caution": "Some of these results are doubtful; see the notes after them.", "values": {"refractive_index_at_long_wavelengths": 1.5, "electronic_permittivity": 2.25, "refractive_index_at_589_nm": 1.52, "refractive_index_at_589_nm_by_polarisation": {"across c": 1.55, "along c": 1.47}, "birefringence_at_long_wavelengths": 0.079, "birefringence_at_589_nm": 0.086, "abbe_number": 26, "onset_of_direct_absorption_at_1_per_μm_eV": 3.13, "onset_above_band_gap_eV": 0.08, "onset_of_direct_absorption_at_10_per_μm_eV": 5.43, "direct_absorption_at_589_nm_per_μm": 0, "efficiency_of_an_ideal_solar_cell_0.5_μm_thick_by_direct_absorption_percent": 2.3}, "structure": {"cell": {"a": 5.693, "c": 8.384}, "sites": [["K", "4d", 0, 0.5, 0.25], ["Na", "2a", 0, 0, 0], ["Ni", "2b", 0, 0, 0.5], ["F", "4e", 0, 0, 0.2624], ["F", "8h", 0.2747, 0.2747, 0]], "relaxed_in": "r²SCAN+U (U = 2.4 eV on Ni)", "starting_structure": "a calculated one from the Materials Project"}, "ground_state": {"method": "r²SCAN+U", "program": "dft", "energy_above_hull_meV_per_atom": 0, "magnetic_order": "ferromagnetic", "kind_of_order_is_decided_in_this_method": false}, "notes_on_the_results": {"notes": ["Every transition is moved up by 1.91 eV, which makes the least direct gap 3.13 eV, as in HSE06. The band gap in HSE06 is 3.05 eV, and without phonons nothing is absorbed between the two.", "The transition across r²SCAN+U's least direct gap, at the zone-boundary point k = (0.5, 0.5, 0.5), is weak: its Kane energy 2|p|²/m is 0.05 eV, as a mean over polarisations (0.00 across c and 0.14 along c). No transition at that point up to 3.0 eV higher has a mean Kane energy of 1 eV.", "Some polarisation reaches 1 per μm at 3.13 eV, and at 3.22 eV all of them do, a spread of 0.10 eV. By axis, it is first reached at 3.22 eV across c and 3.13 eV along c.", "The mean indices, the absorption, its onsets and the efficiency are from n and k averaged over the three principal polarisations, whose permittivities are the eigenvalues of the complex tensor. The electronic permittivity is the mean of those eigenvalues in the static limit, and so needn't be the mean index squared.", "Sunlight (AM1.5G) offers 1.6 mA/cm² above the band gap of 3.05 eV, of which a film 500 nm thick on a mirror, with no reflection at its front, absorbs 0.9 by direct transitions. With only the radiative loss of a perfect absorber with that gap, a film's efficiency would be 2.3%. That is as uncertain as the absorption near the edge.", "At photon energies where a polarisation has a negative ε₁ and an ε₂ under 0.05, it reflects light and hardly absorbs it, so its k counts as zero in the absorption, the onsets and the efficiency.", "The shift exceeds the gap that it corrects, so the strength of the absorption near the edge is uncertain. Where that absorption is strong, the index is uncertain too, even at long wavelengths. In a magnet one shift for all transitions is crude, and those within an ion's own shell, which colour many such crystals, are missing.", "The remaining notes are on the crystal's structure and ground state.", "The starting structure has space group Fm-3m with 10 atoms in the primitive cell.", "The magnetic order is undecided, since the lowest states are too close to rank with confidence.", "The search for the ground state also went on from the structure and moments of another calculation of this crystal, which had ended lower than its usual starts, and whose times aren't counted here. That calculation began from its own structure, in space group I4/mmm, which may have been a measured one."]}, "run_times": {"this_property": ["HSE06 single point with band energies (10 atoms, 75 k-points, bands at 4 k-points, spin-polarised): 70 s on 16 vCPUs (Intel Xeon).", "PBEsol+U single point (10 atoms, 16 k-points, spin-polarised): 12 s on 4 vCPUs (Intel Xeon).", "PBEsol+U single point (10 atoms, 16 k-points, spin-polarised): 5 s on 16 vCPUs (Intel Xeon).", "PBEsol+U search for the lowest filling of the orbitals (10 atoms, 16 k-points, spin-polarised, light settings): 33 s on 4 vCPUs (Intel Xeon).", "HSE06 single point with band energies (10 atoms, 75 k-points, bands at 4 k-points, spin-polarised): 89 s on 16 vCPUs (Intel Xeon).", "r²SCAN+U single point with independent-particle optics, 2 runs (10 atoms, 7×7×7 k-mesh, spin-polarised): 17 s (1 k-point for the optics, 19 empty bands) and 2.9 min (35 empty bands, k·p interpolation between the k-points) on 16 vCPUs (Intel Xeon).", "Together these used 98 vCPU-minutes."]}}